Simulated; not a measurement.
{"formula": "C14H13N3", "space_group": "P-1", "property": "band gap", "method": {"name": "HSE06, without phonons or spin–orbit coupling, but for the values that name the coupling", "program": "dft", "known_error": ""}, "notes": ["Coordinates of k are in the reciprocal axes of the conventional cell."], "values": {"band_gap_eV": 3.26, "gap_type": "direct", "valence_top_at": "zone-boundary point k = (0, 0.5, 0.5)", "conduction_bottom_at": "zone-boundary point k = (0, 0.5, 0.5)", "least_direct_gap_eV": 3.26, "band_gap_with_spin_orbit_eV": 3.25}, "structure": {"cell": {"a": 7.765, "b": 7.9, "c": 9.149, "alpha": 89.04, "beta": 86.31, "gamma": 87.61}, "sites": [["C", "2i", 0.0037, 0.1548, 0.3195], ["C", "2i", 0.0029, 0.9199, 0.8286], ["C", "2i", 0.1269, 0.7806, 0.4362], ["C", "2i", 0.1399, 0.8473, 0.5791], ["C", "2i", 0.1513, 0.227, 0.3638], ["C", "2i", 0.1522, 0.2939, 0.5036], ["C", "2i", 0.1922, 0.5968, 0.1398], ["C", "2i", 0.2284, 0.5418, -0.0031], ["C", "2i", 0.2852, 0.7283, 0.1928], ["C", "2i", 0.2949, 0.915, 0.6184], ["C", "2i", 0.3082, 0.3752, 0.5527], ["C", "2i", 0.3545, 0.6155, 0.9051], ["C", "2i", 0.4135, 0.8016, 0.1003], ["C", "2i", 0.4469, 0.7454, 0.9585], ["H", "2i", 0.1198, 0.0921, 0.108], ["H", "2i", -0.0306, 0.9455, 0.1812], ["H", "2i", 0.0933, 0.539, 0.2095], ["H", "2i", 0.1056, 0.8577, 0.8888], ["H", "2i", 0.1564, 0.4387, 0.9576], ["H", "2i", 0.2658, 0.2317, 0.2902], ["H", "2i", 0.2778, 0.5095, 0.5727], ["H", "2i", 0.3457, 0.3177, 0.656], ["H", "2i", 0.359, 0.8683, 0.3613], ["H", "2i", 0.3828, 0.5706, 0.7947], ["H", "2i", 0.4164, 0.3631, 0.4712], ["H", "2i", 0.4539, 0.1955, 0.111], ["H", "2i", 0.4872, 0.9019, 0.1414], ["N", "2i", 0.0167, 0.2894, 0.6013], ["N", "2i", 0.2642, 0.7908, 0.3358], ["N", "2i", 0.4248, 0.968, 0.6487]], "relaxed_in": "r²SCAN+rVV10", "starting_structure": "a measured one from the Crystallography Open Database"}, "ground_state": {"method": "r²SCAN+rVV10", "program": "dft", "energy_above_hull_meV_per_atom": 175, "band_gap_eV": 2.56, "magnetic_order": "none"}, "notes_on_the_results": {"notes": ["The gap with spin–orbit coupling is HSE06's, less the 0.01 eV that the coupling takes from the gap in r²SCAN on this structure.", "The remaining notes are on the crystal's structure and ground state.", "Its volume ends 7% smaller than in the measured structure from which it began. The calculation leaves out thermal and zero-point expansion."]}, "run_times": {"this_property": ["HSE06 single point with band energies (60 atoms, 3×3×3 k-mesh, bands at 8 k-points): 38 s on 32 vCPUs (AMD EPYC).", "r²SCAN single point, 2 runs (60 atoms): 12 s (72 k-points) and 13 s (3×3×3 k-mesh) on 16 vCPUs (AMD EPYC).", "r²SCAN single point with band energies, 3 runs (60 atoms, 3×3×3 k-mesh): from 9 s (bands at 25 k-points) to 18 s (bands at 79 k-points) on 16 vCPUs (AMD EPYC), summing to 38 s.", "r²SCAN+SOC single point with band energies (60 atoms, 3×3×3 k-mesh, with a search for the band edges over many further k-points): 26 s on 16 vCPUs (AMD EPYC).", "Together these used 44 vCPU-minutes.", "Of these, the runs added for a study of the band edges with spin–orbit coupling (methods run: r²SCAN, r²SCAN+SOC) used 24 vCPU-minutes.", "A calculation may also rest on runs that weren't added for it."]}}